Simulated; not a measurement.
{"formula": "Mo2Mn4Ga3C3", "space_group": "C2/c", "property": "orbital make-up of the electronic states", "method": {"name": "r²SCAN, with Löwdin's projections of the states", "program": "our DFT code", "known_error": "In our tests on 61 crystals, our DFT code and VASP agreed within 0.05 eV on a centre and 1 point on a share nine times in ten, but another choice of orbitals often changes a share by 10 to 60% of itself, and typically moves a centre by 0.1 eV, or by 0.3 for an early metal's d and 0.7 for a metal's p."}, "notes": ["Our DFT code projects the states on free atoms' orbitals, made orthogonal by Löwdin's method, and our own script averages over energy, so counts and shares are approximate.", "A shell's centre is the mean energy of the middle 80% of its filled states, over all its element's atoms, and its marks are the means around their 10% and 90% points. Its count includes its share of the bonds, so a formally empty shell has one too.", "Energies are from the Fermi level, and states are counted down to −12 eV, or −17 for Mo 4d, Ga 4s, Ga 4p and C 2p. A shell may have gaps between its marks, so its centre is a mean and needn't be a level. Weight in a distant band can pull a mark far out, and the centre too.", "Densities of states are of both spins, and are converged to about 5%, except beside narrow peaks and in dips. Those at the Fermi level are averaged over about 0.1 eV, so beside a steep edge they take in its tail.", "The rest of the states lies in shells that aren't named, such as most elements' outer s, or in no orbital, as between the atoms. Most metals' empty p shells aren't projected on, so their neighbours' counts and shares take in part of that weight.", "The remaining notes are on the crystal's structure and ground state.", "r²SCAN can give a metal moments that are too large, or that the real one lacks, and can choose the wrong order."], "structure": {"cell": {"a": 8.944, "b": 5.17, "c": 13.129, "beta": 103.26}, "sites": [["Mo", "8f", 0.0563, 0.0857, 0.9128], ["Mn", "8f", 0.1119, 0.4188, 0.0887], ["Mn", "8f", 0.2193, 0.4139, 0.4113], ["Ga", "4e", 0, 0.5669, 0.25], ["Ga", "8f", 0.175, 0.0911, 0.2499], ["C", "4c", 0.25, 0.25, 0], ["C", "8f", 0.0847, 0.2534, 0.5002]], "relaxed_in": "r²SCAN", "starting_structure": "a calculated one from the Open Quantum Materials Database"}, "values": {"filled_shells": {"Mo 4d": {"electrons_per_atom": 5.2, "centre_eV": -3.58, "lower_mark_eV": -8.3, "upper_mark_eV": -0.6}, "Mn 3d": {"electrons_per_atom": 5.5, "centre_eV": -3.02, "lower_mark_eV": -5.5, "upper_mark_eV": -1.0}, "Ga 4s": {"electrons_per_atom": 1.2, "centre_eV": -6.82, "lower_mark_eV": -9.8, "upper_mark_eV": -2.9}, "Ga 4p": {"electrons_per_atom": 2.3, "centre_eV": -3.79, "lower_mark_eV": -8.4, "upper_mark_eV": -1.2}, "C 2p": {"electrons_per_atom": 3.3, "centre_eV": -5.13, "lower_mark_eV": -6.9, "upper_mark_eV": -2.5}}, "states_at_the_fermi_level_per_eV_per_atom": 0.37, "mean_states_per_eV_per_atom_in_ranges_from_the_fermi_level": {"−1.5 to 0 eV": 0.44, "−0.3 to 0 eV": 0.37, "0 to 0.3 eV": 0.42, "0 to 1.5 eV": 0.54}, "shares_at_the_fermi_level_percent": {"Mn 3d": 42, "Mo 4d": 35, "Ga 4p": 10, "C 2p": 6, "Ga 4s": 2, "the rest": 5}, "states_at_the_fermi_level_per_eV_per_atom_of_its_element": {"Mo 4d": 0.79, "Mn 3d": 0.47, "Ga 4s": 0.026, "Ga 4p": 0.15, "C 2p": 0.083}}, "ground_state": {"method": "r²SCAN", "program": "our DFT code", "energy_above_hull_meV_per_atom": 45, "magnetic_order": "ferromagnetic"}, "notes_on_the_results": {"notes": ["Within 1.5 eV of the Fermi level the density of states, per eV and atom and averaged over about 0.1 eV, is highest (0.74) at the upper end of that range. Within 1.5 eV of the Fermi level it is lowest (0.37) at the Fermi level."]}, "run_times": {"this_property": ["Our DFT code, r²SCAN single point with density of states (24 atoms, 8×8×8 k-mesh, 15×15×15 k-mesh for the density of states, spin-polarised): 20 min on 16 vCPUs (Intel Xeon)."]}}